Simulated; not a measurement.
{"property": "formation energy and charge levels of a defect in a 2D semiconductor or insulator", "host": "monolayer WS₂ (2H) under 2% biaxial compression", "formula": "WS2", "defect": "Zr on a site of W", "symbol": "Zr_W", "series": ["Atoms on a site of W, in monolayer WS₂ under 2% biaxial compression, with what is put in changing", "Zr_W in monolayer WS₂, with the biaxial strain changing"], "method": "Plane-wave PAW DFT in our DFT code, on a free-standing monolayer that repeats only in its plane, with no symmetry and no vibrations. r²SCAN+rVV10 made 59 rough relaxations in a cell of 48 sites at one k-point, from different sites, remade bonds, random moves and net spins, and from the lowest neutral shapes among 120 relaxations in a learned potential. The search had no starts from the learned potential PET-MAD. In 3,051 other cases its starts gave a neutral form over 0.1 eV (4% of a typical gap) below the other first starts' in 1.0%, and such a form of another defect in 2.4%. That test covered only neutral states. r²SCAN+rVV10 relaxed the lowest few at each charge in the main cell of 108 sites at Γ, and HSE06, which has no dispersion here, relaxed the lowest few of those, and each charge's shape at the next. r²SCAN+rVV10 also tried HSE06's lowest. rev-vdW-DF2 relaxed only r²SCAN+rVV10's lowest, or failing that HSE06's. Each of these three functionals has its own lattice, which is strained and held. Forces were brought under 0.025 eV/Å. The charges from −2 to +2 were tried. The screened hybrid is a single point on HSE06's structure. It is r²SCAN with a share of exact exchange that follows the sheet's calculated screening, from 7% at short range to 100% at long range. Spin–orbit coupling is only in the values that name it, which are single points with any moment along the normal. Each listed charge's lowest state in the main cell was tested by our DFT code's search for lower electronic states. A charged cell is corrected to a lone defect by our own form of the dielectric-slab correction (after Komsa and others, Phys. Rev. X 4, 031044), with r²SCAN+rVV10's static polarisabilities and the far atoms' potentials.", "lab_check_and_known_error": "This kind missed its lab check for levels, sites and ionisation energies, and passed it for the type of doping. The levels were measured by tunnelling in Mo and W dichalcogenides on substrates, while these sheets are free, and are themselves uncertain by 0.1 to 0.35 eV. With spin–orbit shifts added, HSE06's one-electron levels missed 21 measured depths by 0.30 eV on average (14% of the gap, against a mark of 10%), mostly by being shallower, and ordered 87% of clearly different pairs rightly. Its charge transition levels missed 12 by 0.29 eV (15%), the screened hybrid's by 0.27 (14%), and both ordered only 55% rightly. HSE06 had the measured type of doping in 24 of 26 cases, and the site, shape or spin in 10 of 14, some of them measured on thicker crystals, and two hosts' ionisation energies missed by 3% on average. Before doubtful measurements were set aside those were 25 of 29, 10 of 15 and, for three hosts, 6%. No formation energy was checked against a measurement. In r²SCAN+rVV10, and mostly in Mo and W dichalcogenides, a cell about twice as large moved formation energies and levels by 0.02 eV on average (under 1% of the mean energy or gap), though a shallow carrier's can move by 0.2. In that functional VASP repeated 49 formation energies to 0.02 eV on average (0.7% of their mean size), and 99 levels to under 0.01 eV (0.3% of the gap). In 59 cases from across this kind, a search with three times the starts found an HSE06 state that was over 0.1 eV lower (4% of a typical gap) at 10 of 195 charges, by up to 0.85 eV, though at none in a Mo or W dichalcogenide.", "definitions": "A defect counts as named while its guests stay near their sites and no other atom leaves its own by most of a bond. Other defects of the same atoms, such as swaps, weren't searched in full. Charge transition levels are thermodynamic, between the lowest shapes and spins found at each charge, and include the weakly screened energy of charging a sheet in vacuum. Of the band gaps, only the screened hybrid's and G₀W₀'s have that energy too, so a level just beyond another method's edge (a negative depth) can be inside a free sheet's gap. The screened hybrid's depths can be a few tenths of an eV too large, as its gap is mostly wider than G₀W₀'s and lacks spin–orbit coupling. A substrate or a dielectric would narrow the gap, and make donors and acceptors shallower. A carrier spreads over the cell if its mean weight on the outer half of the atoms is over 60% of that on all. A charge that is only such a carrier isn't counted, and a method that doesn't hold a charge has no value for its levels. A defect that is positive at mid-gap acts as a donor, and one that is negative as an acceptor, while a neutral one may still be a deep trap. There two charges are given where a level lies within 0.1 eV, and a neutral defect's spread carrier counts as given up. The screening length is 2π times the in-plane polarisability. One-electron levels are Kohn–Sham eigenvalues above that method's valence band, aligned by the far atoms with no charge correction. They're among the ten bands on either side of the last filled one, less those that spread over the cell. Without spin or spin–orbit coupling each holds two electrons. HSE06's solid reservoirs have r²SCAN+rVV10's cells, which are scaled to its own minimum unless they hold layers, chains or molecules. In a limit that is rich in one of the host's elements, the monolayer sets the other's, and no further compound is considered. A method in which the monolayer is unstable against its elements has no such limits. Heights count from the bent sheet, and nearest atoms are in Å from the defect's middle, with z along the normal. Moments are Hirshfeld's. A small v is a vacancy.", "notes": ["Zr_W(+1) has another spin within 0.05 eV in HSE06, so its spin is undecided.", "Zr_W(0) has another spin within 0.05 eV in HSE06, so its spin is undecided.", "Zr_W(0) ended with other moments in r²SCAN+rVV10 with spin–orbit coupling than it started with.", "At the charge +2, HSE06 didn't hold a further hole at the defect."], "host_values": {"lattice_constants_Å": {"HSE06": [3.096], "r²SCAN+rVV10": [3.107], "rev-vdW-DF2": [3.11]}, "bonds_in_HSE06_Å": {"W–S": [2.39]}, "band_gap_eV": {"HSE06": 2.55, "screened hybrid": 3.12, "r²SCAN+rVV10": 2.11, "rev-vdW-DF2": 1.87, "r²SCAN+rVV10 with spin–orbit coupling": 1.76}, "valence_band_from_the_vacuum_eV": {"HSE06": -6.03, "screened hybrid": -6.36, "r²SCAN+rVV10": -5.87, "rev-vdW-DF2": -5.84, "r²SCAN+rVV10 with spin–orbit coupling": -5.65}, "static_screening_length_in_r²SCAN+rVV10_Å": 36.9, "formation_energy_eV_per_formula_unit": {"HSE06": -2.7, "r²SCAN+rVV10": -2.5, "rev-vdW-DF2": -2.45}}, "formation_energy_when_neutral_eV": {"from hcp Zr and bcc W": {"HSE06": 0.21, "r²SCAN+rVV10": -0.04, "rev-vdW-DF2": 0.12}, "on the two limits": "They are lower bounds, since a guest's own compounds with the host's elements may form first, which can raise them by several eV.", "W-rich, with Zr from hcp Zr": {"HSE06": 0.21, "r²SCAN+rVV10": -0.04, "rev-vdW-DF2": 0.12}, "S-rich, with Zr from hcp Zr": {"HSE06": -2.49, "r²SCAN+rVV10": -2.55, "rev-vdW-DF2": -2.33}}, "charge_with_the_Fermi_level_at_mid_gap": {"HSE06": "-1", "screened hybrid": "-1", "r²SCAN+rVV10": "-1", "rev-vdW-DF2": "-1"}, "charges_stable_within_the_gap": {"HSE06": [0, -1, -2], "screened hybrid": [1, 0, -1, -2]}, "charge_transition_levels": [{"transition": "(+1/0)", "caution": "Some of these results are doubtful; see the notes after them.", "from_the_vacuum_eV": {"HSE06": -6.15, "screened hybrid": -6.15, "r²SCAN+rVV10": -6.06, "rev-vdW-DF2": -6.08}, "above_the_valence_band_eV": {"HSE06": -0.12, "screened hybrid": 0.21, "r²SCAN+rVV10": -0.2, "rev-vdW-DF2": -0.24}, "below_the_conduction_band_eV": {"HSE06": 2.67, "screened hybrid": 2.91, "r²SCAN+rVV10": 2.3, "rev-vdW-DF2": 2.11}, "notes_on_the_results": {"caution": ["The defect overlaps its images, so this value depends on the cell's size. In r²SCAN+rVV10 it moves by -0.14 eV from Γ to the zone's boundary."]}}, {"transition": "(0/-1)", "from_the_vacuum_eV": {"HSE06": -5.25, "screened hybrid": -5.25, "r²SCAN+rVV10": -5.2, "rev-vdW-DF2": -5.25, "r²SCAN+rVV10 with spin–orbit coupling": -5.13}, "above_the_valence_band_eV": {"HSE06": 0.78, "screened hybrid": 1.1, "r²SCAN+rVV10": 0.66, "rev-vdW-DF2": 0.6, "r²SCAN+rVV10 with spin–orbit coupling": 0.53}, "below_the_conduction_band_eV": {"HSE06": 1.77, "screened hybrid": 2.02, "r²SCAN+rVV10": 1.44, "rev-vdW-DF2": 1.28, "r²SCAN+rVV10 with spin–orbit coupling": 1.24}}, {"transition": "(-1/-2)", "from_the_vacuum_eV": {"HSE06": -4.27, "screened hybrid": -4.28, "r²SCAN+rVV10": -4.25, "rev-vdW-DF2": -4.33, "r²SCAN+rVV10 with spin–orbit coupling": -4.21}, "above_the_valence_band_eV": {"HSE06": 1.76, "screened hybrid": 2.08, "r²SCAN+rVV10": 1.62, "rev-vdW-DF2": 1.52, "r²SCAN+rVV10 with spin–orbit coupling": 1.44}, "below_the_conduction_band_eV": {"HSE06": 0.79, "screened hybrid": 1.04, "r²SCAN+rVV10": 0.49, "rev-vdW-DF2": 0.36, "r²SCAN+rVV10 with spin–orbit coupling": 0.32}}], "agreement_of_the_methods": "HSE06, r²SCAN+rVV10 and rev-vdW-DF2 disagree on the sign of the formation energy from the elements, and span 0.25 eV, or 119% of the largest. HSE06, screened hybrid, r²SCAN+rVV10 and rev-vdW-DF2 agree on its charge at mid-gap. From the vacuum, the 4 functionals' (+1/0) levels span 0.09 eV, or 4% of HSE06's gap. From the vacuum, the 4 functionals' (0/-1) levels span 0.05 eV, or 2% of HSE06's gap. From the vacuum, the 4 functionals' (-1/-2) levels span 0.08 eV, or 3% of HSE06's gap.", "states": [{"charge": 1, "method": "HSE06", "net_spin_μB": 3, "structure": "One Zr lies on a site of W, with 6 S at 2.49 Å and 6 W at 3.18 Å.", "largest_moments_μB": ["Zr 0.34", "W 0.25", "W 0.25", "W 0.25", "W 0.25", "W 0.25", "W 0.25"], "Bader_charges_e": ["Zr +1.90"], "one_electron_levels_in_the_gap_eV": {"HSE06": ["2.31: up, empty, 56% on W, 43% on S", "0.46 (×2): down, empty, 60% on W, 32% on S, 8% on Zr", "0.66: down, empty, 46% on W, 40% on S, 14% on Zr"]}, "charge_correction_eV": 0.76, "nearest_atoms": ["Zr 0.00 0.00 0.00", "S -1.65 -0.95 -1.60", "S 0.00 1.91 1.60", "S 0.00 1.91 -1.60", "S 1.65 -0.95 1.60", "S 1.65 -0.96 -1.60", "S -1.65 -0.95 1.60", "W -3.18 -0.03 0.00", "W -1.62 -2.74 0.00", "W -1.56 2.77 0.00", "W 1.61 -2.74 0.00", "W 3.18 -0.03 0.00", "W 1.56 2.77 0.00"], "next_states_found": [{"higher_by_eV": {"HSE06": 0.03}, "net_spin_μB": 1, "structure": "One Zr lies on a site of W, with 6 S at 2.49 Å and 6 W at 3.18 Å."}]}, {"charge": 0, "method": "HSE06", "net_spin_μB": 2, "structure": "One Zr lies on a site of W, with 6 S at 2.48 (×4) and 2.51 (×2) Å and 6 W at 3.11 (×2), 3.17 (×2) and 3.21 (×2) Å.", "largest_moments_μB": ["W 0.26", "W 0.26", "W 0.24", "Zr 0.24", "W 0.24", "S 0.05", "S 0.05"], "Bader_charges_e": ["Zr +1.88"], "one_electron_levels_in_the_gap_eV": {"HSE06": ["2.39: up, empty, 52% on W, 48% on S", "0.60: down, empty, 58% on W, 33% on S, 9% on Zr", "0.72: down, empty, 48% on W, 39% on S, 13% on Zr"], "r²SCAN+rVV10 with spin–orbit coupling": ["0.03 (×2): filled", "0.21 (×2): empty"]}, "nearest_atoms": ["Zr 0.00 0.00 0.00", "S 0.00 1.94 1.59", "S 1.65 -0.91 1.61", "S 1.65 -0.91 -1.62", "S -1.65 -0.91 1.61", "S -1.65 -0.91 -1.61", "S 0.00 1.94 -1.60", "W 1.56 -2.69 0.00", "W -1.56 -2.69 0.00", "W 3.17 -0.01 0.00", "W -3.17 -0.01 0.00", "W -1.56 2.80 0.00", "W 1.56 2.80 0.00"], "next_states_found": [{"higher_by_eV": {"HSE06": 0.02}, "net_spin_μB": 0, "structure": "One Zr lies on a site of W, with 6 S at 2.48 (×4) and 2.51 (×2) Å and 6 W at 3.11 (×2), 3.17 (×2) and 3.21 (×2) Å. Its moments are opposed (a broken-symmetry state), so this isn't a true gap between multiplets."}]}, {"charge": -1, "method": "HSE06", "net_spin_μB": 1, "structure": "One Zr lies 0.05 Å sideways from a site of W, with 6 S at 2.46 (×2) and 2.50 (×4) Å and 6 W at 3.10 (×2), 3.14 (×2) and 3.21 (×2) Å.", "largest_moments_μB": ["W 0.25", "W 0.25", "Zr 0.12"], "Bader_charges_e": ["Zr +1.86"], "one_electron_levels_in_the_gap_eV": {"HSE06": ["0.09: up, filled, 50% on W, 40% on S, 9% on Zr", "0.19 (×2): up, filled, 62% on W, 32% on S, 6% on Zr", "0.21 (×2): down, filled, 60% on W, 33% on S, 7% on Zr", "0.84: down, empty, 51% on W, 38% on S, 11% on Zr"], "r²SCAN+rVV10 with spin–orbit coupling": ["0.04: filled", "0.17 (×2): filled", "0.33: empty"]}, "charge_correction_eV": 0.83, "nearest_atoms": ["Zr 0.00 0.00 0.00", "S 1.60 -0.92 1.63", "S 1.60 -0.92 -1.63", "S -0.05 1.92 1.60", "S -1.68 -0.92 1.60", "S -0.05 1.92 -1.60", "S -1.69 -0.92 -1.60", "W 1.53 -2.69 0.00", "W 3.10 0.02 0.00", "W 1.53 2.74 0.00", "W -1.61 -2.69 0.00", "W -1.59 2.79 0.00", "W -3.21 -0.02 0.00"]}, {"charge": -2, "method": "HSE06", "net_spin_μB": 0, "structure": "One Zr lies on a site of W, with 6 S at 2.49 Å and 6 W at 3.13 Å.", "Bader_charges_e": ["Zr +1.83"], "one_electron_levels_in_the_gap_eV": {"HSE06": ["0.35 (×2): filled, 60% on W, 33% on S, 7% on Zr", "0.39: filled, 45% on W, 41% on S, 13% on Zr"], "r²SCAN+rVV10 with spin–orbit coupling": ["0.02 (×2): filled", "0.24 (×2): filled", "0.31 (×2): filled"]}, "charge_correction_eV": 3.32, "nearest_atoms": ["Zr 0.00 0.00 0.00", "S 0.00 1.88 1.62", "S -1.63 -0.94 1.62", "S 0.00 1.88 -1.62", "S 1.63 -0.94 1.63", "S 1.63 -0.94 -1.62", "S -1.63 -0.94 -1.63", "W 1.57 -2.71 0.00", "W 1.56 2.72 0.00", "W -3.13 -0.01 0.00", "W -1.56 2.72 0.00", "W 3.13 -0.01 0.00", "W -1.58 -2.71 0.00"]}], "run_times": ["r²SCAN+rVV10 single point in our DFT code (48 atoms): 15 s on 4 vCPUs (AMD EPYC).", "r²SCAN+rVV10 rough relaxations of the search, up to eight in turn, in our DFT code, 15 runs (48 atoms): 43 to 992 s each on 4 vCPUs (AMD EPYC 9755).", "relaxations with a learned potential, and not DFT (48 atoms): 2 s on one shared H100.", "r²SCAN+rVV10 single point in our DFT code, 6 runs (108 atoms): 38 to 92 s each on 16 vCPUs (AMD EPYC 9755, Intel Xeon, Intel Xeon 6975P-C).", "r²SCAN+rVV10 relaxation in our DFT code, 8 runs (108 atoms): 53 to 214 s each on 16 vCPUs (AMD EPYC 9755, Intel Xeon 6975P-C, Intel Xeon Platinum 8488C).", "HSE06 single point in our DFT code (108 atoms): 9 s on one H200.", "HSE06 relaxation in our DFT code, 9 runs (108 atoms): 13 to 27 s each on one H100.", "HSE06 search for a lower electronic state in our DFT code, 4 runs (108 atoms): 28 to 34 s each on one H100.", "r²SCAN+rVV10 search for a lower electronic state in our DFT code, 4 runs (108 atoms): 297 to 405 s each on 16 vCPUs (AMD EPYC 9755, Intel Xeon 6975P-C).", "screened hybrid single point in our DFT code (108 atoms): 482 s on 16 vCPUs (AMD EPYC).", "screened hybrid single point with a search for a lower electronic state in our DFT code, 4 runs (108 atoms): 31 to 78 s each on one H100.", "rev-vdW-DF2 single point in our DFT code (108 atoms): 51 s on 16 vCPUs (AMD EPYC 9755).", "rev-vdW-DF2 relaxation with a search for a lower electronic state in our DFT code, 4 runs (108 atoms): 68 to 208 s each on 16 vCPUs (AMD EPYC 9755, Intel Xeon 6975P-C, Intel Xeon Platinum 8488C).", "r²SCAN+rVV10 spin–orbit single point in our DFT code (108 atoms): 10 s on one H100.", "r²SCAN+rVV10 spin–orbit single point with a search for a lower electronic state in our DFT code, 4 runs (108 atoms): 22 to 61 s each on one H100."]}